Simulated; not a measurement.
{"formula": "In7GaBi4", "space_group": "C2/m", "property": "relaxed structure and formation energy", "method": {"name": "r²SCAN+rVV10", "program": "dft"}, "notes": ["DFT took every step of the relaxation. No distortion of lower symmetry was looked for, except any that an order of spins or orbitals brings, so the crystal may be unstable against one.", "The values with spin–orbit coupling rest on a further run, with no atom moved. All the others leave it out.", "The hull is built from a list of measured and predicted phases of these elements, in the same method. Most of those were relaxed by a learned potential and then loosely by DFT, which in a few left the potential's cell as it was.", "Without spin–orbit coupling, which lowers free atoms of Tl, Pb, Bi and Po, the cohesive energy is too high.", "The states at the Fermi level are averaged over about 0.1 eV.", "A label such as In1 counts that element's sites, in the structure's order.", "The formation energy is relative to fcc In, α-Ga and rhombohedral Bi.", "Our list of phases has no other structure of this formula, so none was compared."], "caution": "Some of these results are doubtful; see the notes after them.", "structure": {"cell": {"a": 14.878, "b": 5.632, "c": 10.625, "beta": 126.15}, "sites": [["In", "2a", 0, 0, 0], ["In", "4i", 0.1477, 0, 0.8446], ["In", "4i", 0.2933, 0, 0.7165], ["In", "4i", 0.4533, 0, 0.5954], ["Ga", "2b", 0, 0.5, 0], ["Bi", "4i", 0.1086, 0, 0.3668], ["Bi", "4i", 0.2835, 0, 0.2027]], "relaxed_in": "r²SCAN+rVV10", "before_relaxation": {"source": "a calculated one from the Alexandria database", "space_group": "C2/m", "cell": {"a": 15.274, "b": 5.688, "c": 10.702, "beta": 126.06}, "sites": [["In", "2a", 0, 0, 0], ["In", "4i", 0.1327, 0, 0.8435], ["In", "4i", 0.2874, 0, 0.7256], ["In", "4i", 0.4486, 0, 0.5995], ["Ga", "2b", 0, 0.5, 0], ["Bi", "4i", 0.1269, 0, 0.3696], ["Bi", "4i", 0.2925, 0, 0.2131]]}}, "values": {"formation_energy_eV_per_atom": 0.077, "energy_above_hull_meV_per_atom": 103, "cohesive_energy_eV_per_atom": 2.57, "band_gap_eV": 0.0, "states_at_fermi_level_per_eV_per_atom": 0.42, "unenhanced_sommerfeld_coefficient_mJ_per_K2_per_mol_of_atoms": 0.99, "density_g_per_cm3": 7.9, "volume_Å3_per_atom": 29.96, "magnetic_order": "none", "formation_energy_with_spin_orbit_eV_per_atom": 0.082, "band_gap_with_spin_orbit_eV": 0.0, "states_at_fermi_level_with_spin_orbit_per_eV_per_atom": 0.45, "dimensions_of_bonding": 3, "is_polar": false, "nearest_neighbours_Å": {"In–Ga": 2.76, "In–Bi": 3.05, "In–In": 3.06}, "neighbours": {"In1": "2 Ga at 2.82 Å (180° apart), 4 Bi (2 at 3.22 and 2 at 3.42 Å) and 2 In at 3.44 Å", "In2": "4 Bi (2 at 3.08 and 2 at 3.14 Å) and 2 In at 3.17 and 3.44 Å", "In3": "1 Ga at 2.76 Å, 5 Bi (1 at 3.05, 2 at 3.34 and 2 at 3.52 Å) and 2 In at 3.17 and 3.31 Å", "In4": "2 In at 3.06 and 3.31 Å and 4 Bi (2 at 3.06, 1 at 3.17 and 1 at 3.37 Å)", "Ga": "4 In (2 at 2.76 and 2 at 2.82 Å) [square]", "Bi1": "7 In at 3.05 to 3.52 Å", "Bi2": "8 In at 3.08 to 3.42 Å"}, "shortest_distances_of_other_pairs_Å": {"Bi–Bi": 3.9}, "lowest_mixture_of_other_formulas": [{"formula": "InBi", "space_group": "F-43m", "share_of_atoms": 0.667, "formation_energy_eV_per_atom": -0.04, "structure_is_from": "the Materials Project"}, {"formula": "In", "share_of_atoms": 0.25}, {"formula": "Ga", "share_of_atoms": 0.083}], "energy_above_that_mixture_meV_per_atom": 103, "lower_form_from_a_second_start": {"space_group": "C2/m", "cell": {"a": 15.196, "b": 5.837, "c": 10.555, "beta": 129.7}, "sites": [["In", "2a", 0, 0, 0], ["In", "4i", 0.2607, 0, 0.7913], ["In", "4i", 0.2828, 0, 0.4214], ["In", "4i", 0.5043, 0, 0.7481], ["Ga", "2b", 0, 0.5, 0], ["Bi", "4i", 0.0821, 0, 0.4101], ["Bi", "4i", 0.2544, 0, 0.1129]]}}, "notes_on_the_results": {"notes": ["Started from a learned potential's guess instead, DFT relaxes the crystal into another form, with space group C2/m and 30.01 Å³ per atom, which is 28 meV per atom lower, and which the energy above the hull doesn't count.", "Neighbours in that form: In1 has 2 Ga at 2.92 Å (180° apart), 4 Bi (2 at 3.24 and 2 at 3.66 Å) and 2 In at 3.72 Å. In2 has 1 Ga at 2.80 Å, 4 Bi (1 at 3.10, 2 at 3.15 and 1 at 3.46 Å) and 2 In at 3.48 Å. In3 has 6 In (1 at 2.90 and 5 at 3.48 to 3.79 Å) and 4 Bi (1 at 2.98, 1 at 3.00 and 2 at 3.35 Å). In4 has 1 Ga at 2.70 Å, 1 In at 2.90 Å and 3 Bi (1 at 2.95 and 2 at 3.20 Å). Ga has 6 In (2 at 2.70, 2 at 2.80 and 2 at 2.92 Å) [octahedron, angles 86 to 94°]. Bi1 has 7 In at 2.98 to 3.66 Å. Bi2 has 6 In at 2.95 to 3.46 Å. The shortest Bi–Bi distance is 3.72 Å.", "The other values and the later notes are of the crystal, and not of that form.", "The InBi in the mixture lies 13 meV per atom below a measured form, which is in space group P4/nmm (COD 9008957).", "No moments survive from a start with parallel spins."], "on_the_method": {"known_error": "On compounds with a large volume per atom in our tests, it missed measured formation enthalpies by 0.06 eV per atom and volumes by 1.7% on average. Its competing phases and elements may have used any of our builds. Put on one zero, their energies agreed within 0.13 meV per atom in nine of ten, but about one magnetic run in fifty ended in another state."}}, "run_times": {"relaxation_and_ground_state": ["The learned potential PET-MAD, first guess at the structure, which DFT may not use (12 atoms): 12 s on 4 vCPUs (AMD EPYC).", "r²SCAN+rVV10 single point, 2 runs (12 atoms, spin-polarised): 23 s (30 k-points) and 25 s (24 k-points) on 4 vCPUs (Intel Xeon).", "r²SCAN+rVV10 single point, 6 runs (12 atoms): from 12 s (108 k-points, spin-polarised, light settings) to 29 s (288 k-points) on 16 vCPUs, summing to 1.8 min.", "r²SCAN+rVV10 relaxation, 6 runs (12 atoms): from 8 s (45 k-points, 5 steps) to 60 s (288 k-points, 6 steps) on 16 vCPUs, summing to 4.2 min.", "r²SCAN+rVV10 single point with band energies (12 atoms, 144 k-points, bands at 180 k-points): 29 s on 16 vCPUs (Intel Xeon).", "r²SCAN+rVV10 single point with density of states (12 atoms, 60 k-points, 480-point k-mesh for the density of states): 14 s on 16 vCPUs (AMD EPYC).", "r²SCAN+rVV10+SOC single point with density of states (12 atoms, 60 k-points, 480-point k-mesh for the density of states): 87 s on 16 vCPUs (Intel Xeon).", "Together these used 2.2 vCPU-hours."]}}